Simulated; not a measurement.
{"formula": "SrMg2RhZn", "space_group": "P4/mmm", "property": "electric field gradients and quadrupole couplings", "method": {"name": "r²SCAN", "program": "dft", "known_error": "In our tests on 74 crystals, 83 quadrupole couplings of various elements lay typically 10% from the measured ones, and within 25% four times in five, though small ones can be far off."}, "notes": ["The gradients are for atoms at rest. Vzz is the tensor's principal value of largest size. A coupling is the size of eQVzz/h, for the isotope's tabulated quadrupole moment Q (Stone, IAEA, INDC(NDS)-0833, 2021)."], "caution": "Some of these results are doubtful; see the notes after them.", "values": {"sites": {"Sr": {"Vzz_1e21_V_per_m2": -0.42, "asymmetry": 0.0, "isotope": "87Sr", "quadrupole_coupling_size_MHz": 3.09, "highest_NQR_line_MHz": 0.514}, "Mg": {"Vzz_1e21_V_per_m2": -3.37, "asymmetry": 0.14, "isotope": "25Mg", "quadrupole_coupling_size_MHz": 16.2, "highest_NQR_line_MHz": 4.85}, "Rh": {"Vzz_1e21_V_per_m2": -6.16, "asymmetry": 0.0}, "Zn": {"Vzz_1e21_V_per_m2": -11.5, "asymmetry": 0.0, "Vzz_axis": "along c (towards a neighbouring Rh)", "isotope": "67Zn", "quadrupole_coupling_size_MHz": 33.9, "highest_NQR_line_MHz": 10.2}}}, "structure": {"cell": {"a": 4.95, "c": 4.936}, "sites": [["Sr", "1a", 0, 0, 0], ["Mg", "2e", 0, 0.5, 0.5], ["Rh", "1d", 0.5, 0.5, 0.5], ["Zn", "1c", 0.5, 0.5, 0]], "relaxed_in": "r²SCAN", "starting_structure": "a calculated one from the Alexandria database"}, "ground_state": {"method": "r²SCAN", "program": "dft", "energy_above_hull_meV_per_atom": 74, "magnetic_order": "none"}, "notes_on_the_results": {"notes": ["At Sr, Mg and Rh, a coarser mesh of k-points may change the gradient by up to a quarter, or by 0.04 × 10²¹ V/m² where it is small."]}, "run_times": {"this_property": ["r²SCAN single point with electric field gradients, 2 runs (5 atoms): 27 s (1,458 k-points) and 50 s (3,168 k-points) on 4 vCPUs (Intel Xeon)."]}}